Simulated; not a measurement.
{"material": "amorphous Zn₅₉In₂₂Sn₁₂Ga₇ oxide", "family": "amorphous oxide semiconductors", "design": {"base": "Zn", "second": "Sn", "second_percent": 12, "third": "In", "third_percent": 22, "fourth": "Ga", "fourth_percent": 7}, "nominal_atomic_percent": {"Ga": 3.09, "In": 9.71, "O": 55.85, "Sn": 5.3, "Zn": 26.05}, "method": "One cell of this glass, which learned potentials quenched from the melt and DFT then relaxed. One cell's values scatter about the glass's. Springs kept the hot anions from pairing. So fast a quench leaves more disorder than a real glass has, and the composition may really crystallise or unmix. VASP then calculated the cells in r²SCAN+rVV10 at one k-point, without spin. A cell counts as relaxed if no force is over 0.15 eV/Å. A learned potential proposes how the ions follow a strain or a field, and directions in which it slides are pinned. That can leave one cell's modulus a fifth too high. The moduli are Voigt's averages, an upper bound. Neighbours are counted within 1.32 times the cation's usual distance to its three nearest anions, and their means are over the cations. The mean bond length averages each kind of bond's median. The formation energy is from the elements' crystals and molecules, whose runs had their own cutoff and k-meshes, with no correction. The electrons' responses are plain r²SCAN's. The spectrum is of independent electrons on a finer mesh, with the empty bands raised by HSE06's shift. Tauc's line is fitted where α is 30,000 to 200,000 per cm, and no gap is given where it ends well below the cells' lowest transitions. The index is at 633 nm, from ε∞ in a finite field, with that spectrum's dispersion.", "check_against_measurements": {"summary": "Against measurements on dense films and bulk glasses of oxides and oxynitrides, this method's mean error, and its root-mean-square error in a change, were: density 1% low and 5% (45 cases); Young's modulus 18% low and 21% (29 cases); index 1% high and 3% (34 cases); dielectric constant κ 3% low and 37% (76 cases); Tauc gap 13% low and 23% (31 cases, and 1 with no value). Over amorphous materials of all sorts, they were 1% high and 2% for 50 bond lengths, and 1% high and 13% for 53 coordination numbers. No formation energy or thermal conductivity was compared.", "properties": {"density": {"bar": "met", "least_change_taken_as_resolved": "12%"}, "Young's modulus": {"bar": "missed, with an error in a change of 21% (23% among films), against a bar of 11% and 64% for predicting no change", "least_change_taken_as_resolved": "26%"}, "refractive index": {"bar": "missed, with an error in a change of 4.1% among films, against a bar of 3.5% and 19% for predicting no change", "least_change_taken_as_resolved": "7%"}, "dielectric constant κ": {"bar": "missed, with an error in a change of 37% (45% among films), against a bar of 15% and 90% for predicting no change", "least_change_taken_as_resolved": "57%"}, "mean bond length": {"bar": "missed, with an error in a change of 2.7% among films, against a bar of 2% and 22% for predicting no change", "least_change_taken_as_resolved": "4%"}, "mean coordination number": {"bar": "missed, with an error in a change of 13% (15% among films), against a bar of 10% and 69% for predicting no change", "least_change_taken_as_resolved": "17%"}}}, "atoms_in_the_cell": {"Ga": 3, "In": 9, "O": 53, "Sn": 5, "Zn": 25}, "density_g_per_cm3": 6.091, "youngs_modulus_gpa": 118.069, "mean_coordination": 4.69, "mean_bond_length_angstrom": 2.033, "formation_energy_ev_per_atom": -1.691, "bulk_modulus_gpa": 114.154, "shear_modulus_gpa": 44.466, "failures": [], "structure_from_the_learned_potential": {"cubic_cell_side_angstrom": 10.585, "positions_angstrom": {"Ga": [[0.143, 2.404, 6.839], [9.815, 10.35, 8.567], [2.19, 8.651, 3.564]], "In": [[2.318, 5.197, 0.747], [5.206, 7.217, 9.055], [8.779, 3.66, 4.385], [0.242, 0.815, 3.607], [3.828, 10.134, 8.766], [2.018, 3.194, 4.017], [7.188, 8.699, 7.178], [10.082, 4.613, 9.26], [5.151, 8.857, 4.421]], "O": [[2.173, 1.329, 2.908], [2.915, 0.88, 10.319], [0.234, 3.037, 10.47], [5.19, 1.724, 2.153], [10.486, 0.452, 1.427], [10.227, 8.82, 9.594], [2.219, 9.204, 7.583], [1.246, 7.045, 3.799], [3.481, 7.703, 4.817], [10.49, 2.915, 3.35], [9.063, 2.423, 6.075], [1.276, 1.797, 5.513], [2.89, 3.911, 9.67], [8.706, 5.599, 10.528], [5.106, 8.631, 7.437], [0.47, 5.318, 1.748], [9.089, 9.74, 6.964], [3.747, 8.348, 9.918], [3.203, 4.038, 2.46], [4.214, 0.078, 5.264], [8.422, 5.269, 2.952], [5.962, 5.357, 9.331], [6.95, 2.747, 3.9], [1.669, 9.015, 1.747], [3.484, 6.588, 1.698], [1.133, 6.091, 9.51], [3.873, 9.442, 2.836], [7.446, 6.554, 6.93], [2.576, 4.886, 5.15], [9.214, 7.845, 4.445], [0.429, 1.14, 8.223], [5.374, 3.671, 7.056], [0.239, 7.231, 6.827], [3.753, 6.106, 7.537], [9.21, 7.957, 1.781], [1.204, 9.766, 4.728], [8.448, 0.536, 9.552], [6.432, 7.921, 2.964], [3.483, 1.321, 7.572], [0.659, 4.012, 7.598], [5.248, 5.306, 4.183], [7.175, 8.269, 9.403], [7.438, 10.309, 1.769], [10.062, 5.261, 4.959], [4.171, 2.654, 4.641], [5.878, 2.78, 9.973], [6.993, 9.419, 5.151], [8.265, 2.825, 1.157], [8.907, 0.208, 4.018], [6.004, 4.719, 1.594], [5.598, 0.193, 9.688], [6.63, 1.004, 6.978], [8.143, 3.657, 8.777]], "Sn": [[8.051, 9.076, 3.27], [10.049, 6.456, 3.074], [4.938, 1.753, 6.268], [7.185, 4.217, 0.053], [5.168, 3.572, 3.067]], "Zn": [[3.359, 5.998, 3.529], [1.048, 7.83, 8.569], [9.077, 6.476, 6.062], [9.493, 1.574, 0.218], [1.188, 6.046, 5.63], [3.953, 0.768, 3.389], [3.543, 8.409, 1.19], [8.128, 0.689, 5.759], [10.432, 8.838, 5.737], [7.022, 4.808, 7.649], [1.765, 2.217, 9.448], [8.672, 7.486, 10.364], [7.275, 1.523, 2.394], [1.898, 0.389, 1.239], [4.404, 5.001, 5.947], [10.529, 9.148, 0.945], [10.025, 3.717, 1.631], [6.65, 6.064, 2.896], [3.357, 7.867, 6.732], [7.048, 9.887, 10.536], [4.733, 1.464, 0.312], [4.637, 3.859, 8.915], [2.217, 5.094, 8.158], [2.306, 0.202, 6.201], [6.99, 1.654, 8.774]]}}, "structure_relaxed_by_dft": {"cubic_cell_side_angstrom": 10.559, "positions_angstrom": {"Ga": [[0.133, 2.405, 6.822], [9.799, 10.319, 8.542], [2.186, 8.62, 3.547]], "In": [[2.322, 5.189, 0.743], [5.192, 7.192, 9.021], [8.74, 3.651, 4.378], [0.245, 0.814, 3.591], [3.811, 10.111, 8.738], [2.009, 3.193, 4.009], [7.161, 8.71, 7.166], [10.062, 4.609, 9.235], [5.138, 8.822, 4.42]], "O": [[2.171, 1.336, 2.895], [2.91, 0.867, 10.281], [0.243, 3.034, 10.436], [5.178, 1.718, 2.148], [10.458, 0.457, 1.423], [10.199, 8.79, 9.578], [2.197, 9.193, 7.563], [1.242, 7.011, 3.799], [3.475, 7.669, 4.807], [10.456, 2.91, 3.354], [9.019, 2.425, 6.074], [1.265, 1.793, 5.494], [2.897, 3.896, 9.647], [8.694, 5.588, 10.505], [5.084, 8.62, 7.412], [0.479, 5.307, 1.744], [9.068, 9.716, 6.938], [3.716, 8.313, 9.873], [3.196, 4.035, 2.456], [4.204, 0.068, 5.258], [8.397, 5.242, 2.931], [5.947, 5.34, 9.314], [6.922, 2.722, 3.914], [1.662, 8.998, 1.739], [3.482, 6.584, 1.694], [1.144, 6.068, 9.499], [3.876, 9.411, 2.827], [7.39, 6.551, 6.903], [2.565, 4.869, 5.161], [9.192, 7.824, 4.435], [0.446, 1.134, 8.196], [5.378, 3.657, 7.032], [0.23, 7.206, 6.829], [3.75, 6.094, 7.522], [9.177, 7.93, 1.776], [1.202, 9.743, 4.711], [8.426, 0.533, 9.521], [6.41, 7.903, 2.961], [3.466, 1.344, 7.561], [0.663, 4.018, 7.572], [5.246, 5.292, 4.185], [7.156, 8.243, 9.372], [7.411, 10.276, 1.764], [10.018, 5.241, 4.961], [4.148, 2.649, 4.633], [5.881, 2.765, 9.953], [6.976, 9.405, 5.133], [8.245, 2.819, 1.155], [8.891, 0.21, 3.996], [5.986, 4.702, 1.595], [5.576, 0.183, 9.653], [6.612, 0.974, 6.965], [8.139, 3.645, 8.749]], "Sn": [[8.03, 9.054, 3.263], [10.02, 6.434, 3.064], [4.929, 1.744, 6.251], [7.172, 4.212, 0.057], [5.154, 3.56, 3.064]], "Zn": [[3.338, 5.984, 3.525], [1.063, 7.808, 8.573], [9.035, 6.475, 6.055], [9.472, 1.573, 0.208], [1.166, 6.009, 5.639], [3.944, 0.763, 3.381], [3.55, 8.405, 1.173], [8.099, 0.695, 5.725], [10.416, 8.814, 5.728], [7.008, 4.794, 7.622], [1.777, 2.209, 9.402], [8.651, 7.471, 10.337], [7.258, 1.517, 2.382], [1.898, 0.398, 1.227], [4.394, 4.997, 5.94], [10.495, 9.125, 0.951], [10.01, 3.702, 1.628], [6.628, 6.053, 2.889], [3.329, 7.851, 6.712], [7.028, 9.866, 10.505], [4.727, 1.458, 0.308], [4.638, 3.833, 8.893], [2.226, 5.076, 8.136], [2.289, 0.209, 6.184], [7.001, 1.674, 8.736]]}}, "run_times": ["melt and quench on the learned potential PET-MAD-S 1.6 (with VASP's single points, to correct its pressure), 6 runs (95 to 102 atoms): 1,978 to 5,152 s each on 16 vCPUs (AMD EPYC, Intel Xeon).", "r²SCAN+rVV10 relaxation in VASP, 6 runs (95 to 102 atoms): 679 to 4,135 s each on 16 vCPUs (AMD EPYC, Intel Xeon).", "r²SCAN response to a field in VASP, 4 runs (95 to 102 atoms): 2,877 to 5,097 s each on 16 vCPUs (AMD EPYC).", "r²SCAN+rVV10 force constants in VASP, 4 runs (95 to 102 atoms): 1,727 to 2,035 s each on 16 vCPUs (AMD EPYC).", "r²SCAN+rVV10 elastic constants in VASP, 6 runs (95 to 102 atoms): 2,312 to 3,794 s each on 16 vCPUs (AMD EPYC, Intel Xeon).", "HSE06 levels in VASP, 4 runs (95 to 102 atoms): 229 to 406 s each on 16 vCPUs (AMD EPYC, Intel Xeon).", "r²SCAN optical spectrum in VASP, 4 runs (95 to 102 atoms): 1,632 to 1,962 s each on 16 vCPUs (AMD EPYC, Intel Xeon)."]}